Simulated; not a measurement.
{"formula": "ScMg3Pd3", "space_group": "R3m", "property": "electric field gradients and quadrupole couplings", "method": {"name": "r²SCAN", "program": "our DFT code", "known_error": "In our tests on 74 crystals, 83 quadrupole couplings of various elements lay typically 10% from the measured ones, and within 25% four times in five, though small ones can be far off."}, "notes": ["The gradients are for atoms at rest. Vzz is the tensor's principal value of largest size. A coupling is the size of eQVzz/h, for the isotope's tabulated quadrupole moment Q (Stone, IAEA, INDC(NDS)-0833, 2021).", "The gradient at Pd is what is left of large parts that cancel. In our repeats of gradients over 0.3 × 10²¹ V/m² that passed our other checks, our DFT code's and VASP's sizes differed by over a quarter at 3 of 36 sites of Pd and 12 of 55 of Pt."], "caution": "Some of these results are doubtful; see the notes after them.", "values": {"sites": {"Sc": {"Vzz_1e21_V_per_m2": 4.02, "asymmetry": 0.0, "Vzz_axis": "along c", "isotope": "45Sc", "quadrupole_coupling_size_MHz": 21.4, "highest_NQR_line_MHz": 4.59}, "Mg": {"Vzz_1e21_V_per_m2": 1.95, "asymmetry": 0.16, "isotope": "25Mg", "quadrupole_coupling_size_MHz": 9.37, "highest_NQR_line_MHz": 2.8}, "Pd": {"Vzz_1e21_V_per_m2": 12.5, "asymmetry": 0.19, "isotope": "105Pd", "quadrupole_coupling_size_MHz": 200, "highest_NQR_line_MHz": 59.6}}}, "structure": {"cell": {"a": 8.933, "c": 5.503}, "sites": [["Sc", "3a", 0, 0, 0], ["Mg", "9b", 0.1425, 0.8575, 0.4493], ["Pd", "9b", 0.1669, 0.8331, 0.9249]], "relaxed_in": "r²SCAN", "starting_structure": "a calculated one from the Alexandria database"}, "ground_state": {"method": "r²SCAN", "program": "our DFT code", "energy_above_hull_meV_per_atom": 81, "magnetic_order": "none"}, "notes_on_the_results": {"notes": ["At Mg and Pd, a coarser mesh of k-points may change the gradient by up to a quarter, or by 0.04 × 10²¹ V/m² where it is small."]}, "run_times": {"this_property": ["Our DFT code, r²SCAN single point with electric field gradients (7 atoms, 15×15×15 k-mesh): 21 s on 16 vCPUs (AMD EPYC).", "Our DFT code, r²SCAN single point with electric field gradients (7 atoms, 1,372 k-points): 40 s on 4 vCPUs (AMD EPYC).", "Together these used 8.3 vCPU-minutes."]}}